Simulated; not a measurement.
{"film": "amorphous In–Ga–Zn oxide (In:Ga:Zn = 4:2:3)", "defect": "one added H", "method": "Plane-wave PAW DFT in VASP 6.6.1, with the potentials In_d, Ga_d_GW, Zn, O and H, at 450 eV, in a periodic amorphous cell of about 72 metal atoms, made self-consistent at the one k-point (¼, ¼, ¼). Each run begins with a rough one in PBEsol, which in a charged cell gives a BRMIX warning, as it starts from neutral atoms. Every run is a single point at a structure that r²SCAN relaxed in our DFT code, in a cell that a learned potential had quenched. A defect's structure is a minimum from a search about one site. It needn't be the lowest there, nor its charge the stable one. The cell has one defect for about 100 O, and a uniform background cancels any charge. Its O are matched to the perfect film's by the least movement, which also names any vacant site, and a distance from the defect is from the nearest of that site and its H. r²SCAN and LAK are meta-GGAs, and HSE06 is a screened hybrid. A shift is a core electron's binding energy, as XPS sees it, less its element's mean in the perfect cell. An initial-state shift has no hole, and is that of the depth of r²SCAN's 1s level, for the metals too. A shift with the hole comes from the cost in total energy of taking an electron from one atom's O 1s, In 3d, Ga 2p or Zn 2p shell and out of the cell, while the valence electrons relax, without spin, and the atoms and the other core electrons are held. That cost less the 1s level's depth is set against its mean over eight O, or two atoms of that metal, drawn at random from the perfect cell, and the difference is added to the initial-state shift. A defect's cell is aligned with the perfect one on the levels of the half of the atoms that lie furthest from the defect. The atoms described are any hydroxyl's O, the nearest metal to any H on metal and, where electrons are trapped, the nearby metal or pair of metals whose spheres gain most s electrons in r²SCAN. Beside an H, those must also match the metals that hold the electrons in our DFT code. If that leaves no O or no metal, the most changed one is added, which is that within 4 Å whose 1s level the defect moves most, up or down. In, Ga and Zn count as bonded to O within 2.65, 2.35 and 2.5 Å, and to H within 2.45, 2.2 and 2.25, and H to O within 1.3.", "film's_making": "The film is modelled by 6 cubic, periodic and stoichiometric cells of 168 atoms, with no surface and no hydrogen of their own. A learned potential cooled each from a melt, at 10 K/ps from 1,900 to 700 K, at no pressure. 2 more of this film's cells were dropped for beginning to crystallise. r²SCAN relaxed the cells to zero pressure, though a cube keeps a shear stress of about 1 GPa, and aged them: it put a vacancy (neutral, and +2) or a proton at each O, or a hydride beside each metal atom, relaxed, undid that and relaxed again, and kept any form that was over 0.04 eV lower with no O–O or metal–metal bond. A wider search can still find lower ones. A sputtered or ALD film isn't made so, and its structure may differ.", "known_errors": "An initial-state shift can have the wrong sign beside a defect: in our first 450 or so defects, r²SCAN's hole added 0.4 to 1.0 eV at a hydroxyl, and took 0.3 to 1.0 eV from a metal with trapped electrons, 0.2 ± 0.1 from a hydride's metal and 0.1 ± 0.2 from an O beside a vacancy. Beside a charged defect that was alone, with no free carriers, the shifts would be roughly 0.2 eV higher for each positive charge and lower for each negative one, which can be 100% of them, and that isn't added. The few drawn atoms leave the zero of the shifts with a hole unsure by about 0.04 eV, or 8% of a shift of 0.5 eV. In five defects' cells, a cutoff of 600 eV or four k-points moved r²SCAN's shifts by at most 0.01 eV, or 2% of their mean size. Between gases, such shifts were within about 5% of those of PySCF with all electrons, though each metal had only two or three gases. No larger cell was tried, and no second code has repeated a film.", "lab_check": "Against hydroxyls' measured O 1s shifts in eight crystalline hydroxides and oxyhydroxides, r²SCAN's were 14% (0.16 eV) off on average, mostly too small, which passes our bar of 25%. LAK's and HSE06's were 12% off. In amorphous InGaZnO₄, ZnGa₂O₄ and ZnAl₂O₄, seven separations of O 1s from a metal's line, less the same in that metal's own oxide, were 92% (0.23 eV) off in r²SCAN, which misses that bar, though the sources themselves scatter by 0.1 to 0.3 eV. The shifts of metal–metal bonds in GaSe and InSe had the right sign and were 33% too small, but are too few for a test. No shift at a vacancy or a hydride was checked.", "series": "XPS shifts: added H atoms in amorphous In–Ga–Zn oxide (In:Ga:Zn = 4:2:3)", "cell": {"name": "cell 1, site 120", "atoms_with_no_defect": "In32 Ga16 Zn24 O96", "side_Å": 12.83, "film's_density_g/cm³": 6.04}, "charge": "−1", "hydrogen_is": "a hydroxyl", "atoms_within_4_Å_of_the_defect_or_described_below,_by_their_numbers_in_this_cell,_xyz_in_Å": "H 168: 0.00 0.00 0.00; O 164: -0.93 0.30 0.12; O 120: 1.45 0.20 -1.15; O 108: 1.18 0.05 1.89; Ga 45: -1.13 1.29 -1.55; Zn 65: -0.32 1.64 1.81; Zn 49: -1.88 -1.25 1.01; Zn 57: 2.19 1.12 0.43; Ga 44: 1.55 -1.56 -1.45; O 79: 1.00 2.64 0.72; O 136: 1.62 -2.42 0.26; O 76: -0.56 -2.38 1.90; O 124: 0.00 -2.35 -2.08; Ga 39: 1.18 -1.83 2.27; O 116: -1.53 0.00 -2.77; O 82: 0.10 2.44 -2.19; O 158: -2.19 -2.57 -0.42; In 15: -0.22 -3.49 -0.18; Zn 66: -2.46 -1.50 -2.01; O 165: -2.55 2.27 -1.05; In 26: 1.90 1.49 -2.81; O 85: -2.07 2.55 1.74; In 30: 4.41 -0.02 1.65", "about_this_form": ["In r²SCAN this form's highest filled level lies over the conduction edge or within 0.3 eV of it, so in a larger cell the band may take its electrons.", "Its H is bonded as at charge +1, and metals nearby trap the two further electrons. Except in Ga-rich films with no In, such forms nearly always lie over their site's form at +1 in HSE06, even with the Fermi level at the conduction edge."], "atoms": [{"line": "O 1s of atom 164", "is": "a hydroxyl's O", "neighbours_(and_how_many_O_each_metal_has)": "Ga at 1.95 Å (4 O), Zn at 2.02 Å (4 O), Zn at 2.25 Å (5 O); H at 0.979 Å", "from_the_defect_Å": 0.98, "in_the_perfect_film": "Ga at 1.90 Å (4 O), Zn at 1.96 Å (4 O), Zn at 2.08 Å (4 O), Zn at 2.14 Å (4 O)", "moved_from_there_Å": 0.35, "initial-state_shift_in_r²SCAN_eV": 1.18, "of_which_the_change_from_the_perfect_film_eV": 0.94, "shift_with_the_hole_eV": {"r²SCAN": 1.89, "LAK": 2.0, "HSE06": 1.9}}, {"line": "In 3d of atom 30", "is": "a metal with a share of the trapped electrons", "neighbours": "O at 2.12, 2.15, 2.19, 2.36 and 2.42 Å; nearest metal Zn at 2.78 Å", "from_the_defect_Å": 4.71, "in_the_perfect_film": "O at 2.10, 2.13, 2.20, 2.22, 2.23 and 2.31 Å; nearest metal Ga at 3.06 Å", "moved_from_there_Å": 0.18, "s_electrons_gained_in_r²SCAN": 0.11, "initial-state_shift_in_r²SCAN_eV": -0.05, "of_which_the_change_from_the_perfect_film_eV": -0.01, "shift_with_the_hole_eV": {"r²SCAN": -0.85, "LAK": -0.93, "HSE06": -1.03}}], "other_atoms_within_4_Å": {"columns": "the atom (and its neighbours), its distance from the defect in Å, its initial-state shift in r²SCAN, and the change in that from the perfect film, in eV", "rows": ["O 120 (InGaZn) 1.86 -0.02 -0.07", "O 108 (Ga2Zn2, was InGa2Zn) 2.23 -0.21 -0.28", "Ga 45 (4 O) 2.31 -0.14 0.20", "Zn 65 (5 O, was 4 O) 2.46 0.00 -0.32", "Zn 49 (4 O) 2.47 0.26 0.31", "Zn 57 (3 O, was 4 O) 2.50 0.43 0.48", "Ga 44 (4 O) 2.64 0.04 -0.01", "O 79 (Zn4) 2.91 -0.51 -0.13", "O 136 (In2Ga2) 2.92 0.64 0.08", "O 76 (InGaZn2) 3.09 0.17 0.29", "O 124 (InGa2) 3.14 0.05 -0.05", "Ga 39 (5 O) 3.15 0.23 0.04", "O 116 (InGaZn) 3.17 -0.07 0.05", "O 82 (In2Ga) 3.28 -0.18 0.04", "O 158 (In2Zn2) 3.40 -0.04 -0.08", "In 15 (6 O) 3.50 0.10 0.09", "Zn 66 (4 O) 3.51 0.37 0.02", "O 165 (InGaZn) 3.57 -0.56 -0.09", "In 26 (5 O) 3.70 -0.14 0.11", "O 85 (InZn3) 3.72 -0.05 -0.11"]}, "initial-state_shifts_in_r²SCAN_of_the_cell's_95_O_other_than_a_hydroxyl's": {"mean_change_from_the_perfect_film_of_the_11_within_4_Å_eV": -0.03, "greatest_eV": {"here": 0.74, "at_the_same_sites_in_the_perfect_film": 0.69}, "number_over_+0.8_eV": {"here": 0, "at_the_same_sites_in_the_perfect_film": 0}}, "rough_addition_to_the_shifts_beside_the_defect_if_it_were_alone,_with_no_background_or_free_carriers,_as_a_point_charge_in_the_film's_calculated_static_permittivity_eV": -0.2, "mean_seconds_for_one_hole_on_16_vCPUs,_with_the_last_two_starting_from_r²SCAN's_orbitals": {"the start in PBEsol": 277, "r²SCAN": 547, "LAK": 646, "HSE06": 3118}, "run_times": ["r²SCAN ground state, with core levels and field gradients, in VASP, 2 runs (168 to 169 atoms): 399 to 425 s each on 16 vCPUs (AMD EPYC, Intel Xeon).", "single points with a core hole in r²SCAN, then LAK, then HSE06, in VASP, 2 runs (169 atoms): 3,844 to 5,333 s each on 16 vCPUs (AMD EPYC, Intel Xeon).", "LAK ground state, with core levels and field gradients, in VASP (169 atoms): 805 s on 16 vCPUs (AMD EPYC).", "HSE06 ground state, with core levels and field gradients, in VASP (169 atoms): 1,983 s on 16 vCPUs (Intel Xeon)."]}